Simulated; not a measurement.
{"formula": "TiTaO4", "space_group": "I4_1md", "property": "infrared spectrum", "method": {"name": "PBEsol+U (U = 4 eV on Ti), from the harmonic vibrations at Γ and the Born charges", "program": "dft", "known_error": "In our tests of r²SCAN on 200 measured infrared and Raman lines of 41 crystals, half of the frequencies were within 1.6% and nine in ten within 7%, soft ones worst, but no intensity was compared with a measurement; none of those tests was in PBEsol+U."}, "notes": ["By symmetry, the optical modes are 6B1 + 2B2, seen in Raman spectra alone; 5A1 + 9E, seen in both Raman and infrared spectra; and 2A2, seen in neither.", "The magnetic order has less symmetry than the atoms, and the modes are averaged over its domains, so any splitting that it causes is left out.", "The lines are at their harmonic, transverse frequencies. Stability away from Γ wasn't calculated. Only some are described one by one, mostly the strongest. Intensities are areas, averaged over directions and for a mole of the formula as it's written. A relative one has the largest as 100, and is null where symmetry forbids the line. Brackets give the direction of the field that is absorbed. Only the main shares of the kinetic energy are given. A line with no motion named may still stretch bonds.", "The values leave out spin–orbit coupling.", "The remaining notes are on the crystal's structure and ground state.", "r²SCAN+U can choose the wrong magnetic order, or give one to a crystal that really has none.", "A U can give moments to a compound with one d electron that really has none, as it does the metal SrVO₃, and VO₂, whose ions really pair."], "values": {"infrared_active_lines": 14, "strongest_line_cm-1": 489, "its_intensity_km_per_mol": 2284, "total_intensity_km_per_mol": 9042, "highest_polar_longitudinal_frequency_cm-1": 791, "lines": [{"frequency_cm-1": 110, "symmetry": "E (⊥ c)", "relative_intensity": 17, "raman_active": true, "kinetic_energy": "Ta 44%, O 29%, Ti 28%"}, {"frequency_cm-1": 171, "symmetry": "E (⊥ c)", "relative_intensity": 61, "raman_active": true, "kinetic_energy": "Ta 49%, O 48%"}, {"frequency_cm-1": 212, "symmetry": "E (⊥ c)", "relative_intensity": 21, "raman_active": true, "kinetic_energy": "O 53%, Ti 25%, Ta 22%"}, {"frequency_cm-1": 263, "symmetry": "E (⊥ c)", "relative_intensity": 21, "raman_active": true, "kinetic_energy": "O 58%, Ti 42%"}, {"frequency_cm-1": 308, "symmetry": "A1 (∥ c)", "relative_intensity": 57, "raman_active": true, "kinetic_energy": "O 59%, Ta 33%"}, {"frequency_cm-1": 339, "symmetry": "A1 (∥ c)", "relative_intensity": 51, "raman_active": true, "kinetic_energy": "Ti 75%, O 22%", "motion": "stretches Ti–O"}, {"frequency_cm-1": 431, "symmetry": "E (⊥ c)", "relative_intensity": 17, "raman_active": true, "kinetic_energy": "O 87%", "motion": "stretches Ti–O"}, {"frequency_cm-1": 489, "symmetry": "E (⊥ c)", "relative_intensity": 100, "raman_active": true, "kinetic_energy": "O 93%", "motion": "stretches Ta–O"}, {"frequency_cm-1": 593, "symmetry": "E (⊥ c)", "relative_intensity": 33, "raman_active": true, "kinetic_energy": "O 96%", "motion": "stretches Ta–O and Ti–O"}, {"frequency_cm-1": 835, "symmetry": "B1", "relative_intensity": null, "raman_active": true, "kinetic_energy": "O 100%", "motion": "stretches Ta–O"}], "all_absorbing_lines_cm-1": [110, 171, 212, 263, 308, 319, 339, 431, 437, 465, 489, 593, 600, 744], "their_relative_intensities": [17, 61, 21, 21, 57, 11, 51, 17, 3, 0, 100, 33, 0, 4]}, "structure": {"cell": {"a": 6.655, "c": 6.192}, "sites": [["Ti", "4a", 0, 0, 0], ["Ta", "4a", 0, 0, 0.4887], ["O", "8b", 0, 0.1981, 0.7373], ["O", "8b", 0, 0.2017, 0.2631]], "relaxed_in": "r²SCAN+U (U = 1.4 eV on Ti)", "starting_structure": "a calculated one from the Materials Project"}, "ground_state": {"method": "r²SCAN+U", "program": "dft", "energy_above_hull_meV_per_atom": 0, "magnetic_order": "antiferromagnetic"}, "notes_on_the_results": {"notes": ["Perturbation theory here doesn't take r²SCAN+U with spin, so the crystal was relaxed again in PBEsol+U, with a U of 4 eV on Ti. These results are for that crystal, and the structure that is given is the one from which it began. The new cell is 0.2% larger, and its gap on the k-mesh is 2.11 eV.", "The Born charges, as means over directions and each element's atoms, are 4.02 for Ti, 7.25 for Ta and −2.82 for O."]}, "run_times": {"this_property": ["PBEsol+U single point, 4 runs (24 atoms, spin-polarised): from 20 s (18 k-points, light settings) to 84 s (32 k-points) on 4 vCPUs (Intel Xeon), summing to 3.1 min.", "PBEsol+U single point (24 atoms, 128 k-points, spin-polarised): 60 s on 16 vCPUs (AMD EPYC).", "PBEsol+U search for the lowest filling of the orbitals, 2 runs (24 atoms, 16 k-points, spin-polarised, light settings): 15 s to 2.0 min each on 4 vCPUs (Intel Xeon).", "PBEsol+U relaxation (24 atoms, 32 k-points, spin-polarised, 5 steps): 52 s on 16 vCPUs (Intel Xeon).", "PBEsol+U single point with band energies, 2 runs (24 atoms, 128 k-points, spin-polarised): 42 s (bands at 46 k-points) and 52 s (bands at 88 k-points) on 16 vCPUs (AMD EPYC).", "PBEsol+U DFPT Γ-point phonons, permittivity and Born charges with their ground state (24 atoms, 63 k-points, 256-point k-mesh for the field's response in a reduced basis, spin-polarised): 16 min on 32 vCPUs (AMD EPYC).", "Together these used 9.9 vCPU-hours."]}}